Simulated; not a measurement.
{"formula": "Ba2NH", "space_group": "R-3m", "property": "large polarons", "method": {"name": "r²SCAN, by Fröhlich's model and Feynman's solution of it, from the band masses, the Born charges and the vibrations at Γ", "program": "dft", "known_error": "In our tests on six simple semiconductors and halides, the electrons' coupling lay within 20% of the value that follows from measurements in five (listed by Devreese, arXiv:cond-mat/0004497) and was half of it in CuCl (whose measured phonon we took from memory), and holes, edges of d or f bands and compounds of Pb, Bi or Po weren't tested."}, "notes": ["Masses are in electron masses, at the polar phonons' energy from each band edge, and α is the Fröhlich coupling. The model leaves out short-range forces, which can trap a carrier whatever its α.", "Here k is in the reciprocal vectors of the cell that is given.", "The remaining notes are on the crystal's structure and ground state.", "A real form can lie above another if it is made at high pressure or temperature. DFT can also misrank two forms, as r²SCAN puts rutile above anatase, and hcp Co above bcc.", "The gap in r²SCAN is typically 20 to 30% too narrow, by our tests."], "caution": "Some of these results are doubtful; see the notes after them.", "values": {"electron_frohlich_coupling": 2.3, "electron_polaron_binding_meV": 134, "electron_polaron_mass_m_e": 1.4, "hole_frohlich_coupling": null, "hole_polaron_binding_meV": null, "hole_polaron_mass_m_e": null, "mean_longitudinal_polar_phonon_meV": 56}, "structure": {"cell": {"a": 4.008, "c": 20.714}, "sites": [["Ba", "6c", 0, 0, 0.2609], ["N", "3a", 0, 0, 0], ["H", "3b", 0, 0, 0.5]], "relaxed_in": "r²SCAN", "starting_structure": "a measured one from the Crystallography Open Database"}, "ground_state": {"method": "r²SCAN", "program": "dft", "energy_above_hull_meV_per_atom": 13, "magnetic_order": "none"}, "notes_on_the_results": {"notes": ["ε∞ is 5.98 and ε₀ is 75.3, and 1/ε∞ − 1/ε₀, as a mean over directions, is 0.151. The longitudinal polar modes that screen most lie between 30 and 94 meV. One mean stands for them only roughly.", "Electrons, at the zone-boundary point k = (0, 0.5, 1): the conductivity mass is 0.90, and α uses ⟨√m⟩² = 0.92. Summed over the polar modes, α is 2.30, and with a mean phonon of 56 meV the length √(ħ/2mω) is 8.6 Å. The polaron is bound by 134 meV, and its mass is 1.4.", "Holes, at a point near k = (0.26, 0.24, 1.5): the conductivity mass is 1.1, and α uses ⟨√m⟩² = 1.1. Summed over the polar modes, α is 2.57, and with a mean phonon of 56 meV the length √(ħ/2mω) is 7.7 Å. The polaron is bound by 150 meV, and its mass is 1.8. By direction and band, the masses run from about 0.84 to 2.8 or more, so one mass stands for them only roughly. None of these numbers for the holes counts as a value, since in r²SCAN another valley at the zone-boundary point k = (0.5, 0, 0.5), or a flat stretch of the band, lies within 0.05 eV of their edge, and the model leaves that out.", "With so narrow a calculated gap, ε∞ and a light band's mass can be far off, and the polarons' values with them.", "The remaining notes are on the crystal's structure and ground state.", "The crystal lies 13 meV per atom above another structure of this formula, one from OQMD in space group P-3m1."]}, "run_times": {"this_property": ["r²SCAN DFPT Γ-point phonons, permittivity and Born charges with their ground state (4 atoms, 196 k-points, further k-points of its own for the field's response): 27 s on 4 vCPUs (AMD EPYC).", "r²SCAN DFPT Γ-point phonons with their ground state (4 atoms, 784 k-points): 12 s on 16 vCPUs (AMD EPYC).", "r²SCAN single point with band energies, 4 runs (4 atoms, 108 k-points): from 5 s (bands at 16 k-points) to 11 s (bands at 393 k-points) on 4 vCPUs (AMD EPYC), summing to 27 s.", "Together these used 6.8 vCPU-minutes."]}}